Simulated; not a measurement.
{"formula": "TlY(AsO4)2", "space_group": "I-4m2", "property": "refractive index and optical absorption", "method": {"name": "r²SCAN by independent particles, moved to HSE06's gap, without excitons, local fields, phonons or spin–orbit coupling", "program": "dft", "known_error": "In our tests on 54 crystals with direct gaps over 1.2 eV, it missed the refractive index measured below the gap by 3% on average, while Abbe numbers were about a quarter too high, and absorption near the edge was often only half the measured."}, "notes": ["If p, d or f levels of Tl form a band edge, spin–orbit coupling mixes them, which can brighten a weak or forbidden transition, though not one that parity forbids, and can shrink the spread between polarisations.", "The onsets share the error of HSE06's gap. In our tests on 150 semiconductors to which it gave 1 to 4 eV, HSE06 missed the measured gap by 0.3 eV on average, and was up to about 1 eV too narrow in ionic ones.", "The remaining notes are on the crystal's structure and ground state.", "The gap in r²SCAN is typically 20 to 30% too narrow, by our tests."], "values": {"refractive_index_at_long_wavelengths": 1.92, "electronic_permittivity": 3.69, "refractive_index_at_589_nm": 1.97, "refractive_index_at_589_nm_by_polarisation": {"across c": 1.94, "along c": 2.02}, "birefringence_at_long_wavelengths": 0.082, "birefringence_at_589_nm": 0.079, "abbe_number": 26, "onset_of_direct_absorption_at_1_per_μm_eV": 3.86, "onset_above_band_gap_eV": 0.55, "onset_of_direct_absorption_at_10_per_μm_eV": 4.3, "direct_absorption_at_589_nm_per_μm": 0, "efficiency_of_an_ideal_solar_cell_0.5_μm_thick_by_direct_absorption_percent": 0.2}, "structure": {"cell": {"a": 7.079, "c": 6.281}, "sites": [["Tl", "2a", 0, 0, 0], ["Y", "2c", 0, 0.5, 0.25], ["As", "2b", 0, 0, 0.5], ["As", "2d", 0, 0.5, 0.75], ["O", "8i", 0.1813, 0, 0.675], ["O", "8i", 0.3208, 0, 0.0716]], "relaxed_in": "r²SCAN", "starting_structure": "a calculated one from the Alexandria database"}, "ground_state": {"method": "r²SCAN", "program": "dft", "energy_above_hull_meV_per_atom": 14, "magnetic_order": "none"}, "notes_on_the_results": {"notes": ["Every transition is moved up by 1.12 eV, which makes the least direct gap 3.32 eV, as in HSE06. That is also its band gap, to within 0.02 eV.", "The transition across r²SCAN's least direct gap, at Γ, is forbidden or nearly so: its Kane energy 2|p|²/m is under 0.01 eV. The first transition at that point whose mean Kane energy is 1 eV or more lies 0.54 eV higher.", "Direct absorption that is under 1 per μm, but can still matter in a thick piece, begins at the least direct gap of 3.32 eV.", "Some polarisation reaches 1 per μm at 3.85 eV, and at 3.94 eV all of them do, a spread of 0.09 eV. By axis, it is first reached at 3.85 eV across c and 3.94 eV along c.", "Up to 10 eV, the mean ε₂, smoothed by 0.1 eV, has peaks of 3.2 at 5.3 eV, 3.4 at 8.9 eV and 4.0 at 9.6 eV."]}, "run_times": {"this_property": ["HSE06 single point with band energies (12 atoms, 4×4×4 k-mesh, bands at 2 k-points): 14 s on 16 vCPUs (AMD EPYC).", "r²SCAN single point with independent-particle optics (12 atoms, 5×5×5 k-mesh, 91 bands, k·p interpolation between the k-points): 62 s on 4 vCPUs (Intel Xeon).", "r²SCAN single point with independent-particle optics (12 atoms, 5×5×5 k-mesh, 1 k-point for the optics, 23 empty bands): 23 s on 4 vCPUs (Intel Xeon).", "Together these used 9.4 vCPU-minutes."]}}